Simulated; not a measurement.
{"formula": "Nd(HSeO3)(SeO3)·2H2O", "space_group": "P2_12_12_1", "property": "relaxed structure and formation energy", "method": {"name": "r²SCAN+rVV10", "program": "our DFT code", "known_error": "On layered crystals in our tests, it missed measured formation enthalpies by 0.08 eV per atom and volumes by 1.9% on average. Its competing phases and elements may have used any of our builds. Put on one zero, their energies agreed within 0.13 meV per atom in nine of ten, but about one magnetic run in fifty ended in another state."}, "notes": ["The hull is built from a list of measured and predicted phases of these elements, in the same method. Most of those were relaxed by a learned potential and then loosely by DFT, which in a few left the potential's cell as it was.", "The formation energy leaves out zero-point energy, which matters with so much hydrogen.", "A label such as H1 counts that element's sites, in the structure's order.", "The relaxed crystal is itself among the listed phases, one from the Materials Project.", "Nd is calculated as trivalent, with its 4f electrons held in the core, so their moment and levels are left out. Its PAW file is pslibrary's, regenerated with an added f projector that was set by agreement with VASP.", "Holding 4f in the core leaves false steps in formation energy from one lanthanide to the next. In our tests against measurement, and relative to La₂O₃, the sesquioxides in plain r²SCAN are bound too weakly by 0.4 eV for each Pr, 0.25 for Nd and 0.1 for Sm, and too strongly by up to 0.1 for Tb to Er and 0.2 for Tm. Gd's and Lu's, with 4f in the valence, are 0.15 and 0.2 too weak on that scale. The steps are smaller in alloys. The energy above the hull mostly cancels these steps. A frozen 4f shell overstates the lanthanides' contraction. In our r²SCAN tests against measured cells, insulators' volumes were typically 2% too large with Pr or Nd and 1 to 2% too small with Dy to Tm, against 0.5% too large with Y, La or Lu.", "The gap in r²SCAN+rVV10 is usually too narrow, but the 4f levels that are left out, above all Pr's and Tb's, can really lie inside a wide gap, and make the real one narrower still."], "structure": {"cell": {"a": 6.742, "b": 7.067, "c": 16.035}, "sites": [["Nd", "4a", 0.1254, 0.1166, 0.2139], ["H", "4a", 0.0181, 0.4261, 0.092], ["H", "4a", 0.0537, 0.2501, 0.8915], ["H", "4a", 0.0948, 0.2608, 0.0315], ["H", "4a", 0.1765, 0.0742, 0.9159], ["H", "4a", 0.2017, 0.1716, 0.5496], ["Se", "4a", 0.1367, 0.3182, 0.4265], ["Se", "4a", 0.1558, 0.38, 0.7264], ["O", "4a", 0.0235, 0.8892, 0.7004], ["O", "4a", 0.0744, 0.2095, 0.5223], ["O", "4a", 0.0816, 0.1649, 0.9379], ["O", "4a", 0.0914, 0.9024, 0.0946], ["O", "4a", 0.0988, 0.3117, 0.0893], ["O", "4a", 0.1475, 0.1195, 0.3671], ["O", "4a", 0.1895, 0.4407, 0.2581], ["O", "4a", 0.1948, 0.7949, 0.2644]], "relaxed_in": "r²SCAN+rVV10", "before_relaxation": {"source": "a calculated one from the Materials Project", "space_group": "P2_12_12_1", "cell": {"a": 6.859, "b": 7.188, "c": 16.43}, "sites": [["Nd", "4a", 0.1276, 0.1191, 0.2147], ["H", "4a", 0.018, 0.4297, 0.099], ["H", "4a", 0.0585, 0.2565, 0.8954], ["H", "4a", 0.099, 0.2712, 0.0369], ["H", "4a", 0.1769, 0.0833, 0.9249], ["H", "4a", 0.2025, 0.1759, 0.5472], ["Se", "4a", 0.132, 0.3186, 0.4243], ["Se", "4a", 0.1588, 0.379, 0.7287], ["O", "4a", 0.0237, 0.877, 0.6998], ["O", "4a", 0.0751, 0.2157, 0.5214], ["O", "4a", 0.0916, 0.1833, 0.9442], ["O", "4a", 0.0955, 0.9063, 0.0947], ["O", "4a", 0.101, 0.3172, 0.0948], ["O", "4a", 0.1399, 0.1178, 0.3665], ["O", "4a", 0.1876, 0.4433, 0.2628], ["O", "4a", 0.1897, 0.7975, 0.2628]]}}, "values": {"formation_energy_eV_per_atom": -1.478, "energy_above_hull_meV_per_atom": 0, "band_gap_eV": 5.09, "gap_is_direct": false, "least_direct_gap_eV": 5.19, "density_g_per_cm3": 3.78, "volume_Å3_per_atom": 11.94, "magnetic_order_without_4f_moments": "none", "dimensions_of_bonding": 2, "is_polar": false, "nearest_neighbours_Å": {"H–O": 0.97, "Se–O": 1.68, "Nd–O": 2.38}, "neighbours": {"Nd": "8 O at 2.38 to 2.52 Å", "H1, H2 and H4": "1 O at 0.97 to 0.98 Å, facing 1 O at 1.85 to 1.97 Å (O–H···O 161 to 176°)", "H3 and H5": "1 O at 0.99 to 1.00 Å, facing 1 O at 1.65 to 1.66 Å (O–H···O 177°)", "Se1 and Se2": "3 O at 1.68 to 1.77 Å [SeO₃ trigonal pyramid]", "O1 and O6": "1 Se at 1.69 to 1.70 Å and 1 Nd at 2.38 to 2.46 Å", "O2": "1 H at 1.00 Å and 1 Se at 1.77 Å", "O3": "2 H at 0.97 Å (105° apart)", "O4": "1 H at 1.66 Å (bonded to another atom), 1 Se at 1.68 Å and 1 Nd at 2.45 Å", "O5": "2 H at 0.98 and 0.99 Å (109° apart) and 1 Nd at 2.43 Å", "O7 and O8": "1 Se at 1.71 to 1.72 Å and 2 Nd at 2.44 to 2.52 Å"}, "lowest_mixture_of_other_formulas": [{"formula": "Nd2(SeO3)3", "space_group": "Pnma", "share_of_atoms": 0.438, "formation_energy_eV_per_atom": -2.059, "structure_is_from": "the Materials Project"}, {"formula": "H2O", "space_group": "R-3", "share_of_atoms": 0.375, "formation_energy_eV_per_atom": -1.067, "structure_is_from": "the Materials Project"}, {"formula": "H2SeO3", "space_group": "P2_12_12_1", "share_of_atoms": 0.188, "formation_energy_eV_per_atom": -0.918, "structure_is_from": "the Materials Project"}], "energy_above_that_mixture_meV_per_atom": -5}, "measured": ["Measured on NdH5Se2O8 (P21/c): volume 12.20 Å³/atom (293 K, diffraction)."], "notes_on_the_results": {"notes": ["DFT reaches this structure both by itself and after a learned potential has taken the relaxation's first steps. No distortion of lower symmetry was looked for, except any that an order of spins or orbitals brings, so the crystal may be unstable against one.", "Through its 8 O, Nd shares edges with 2 Nd and 1 Se, and corners with 5 Se. Through its 3 O, Se1 shares corners with 2 Nd. Through its 3 O, Se2 shares an edge with 1 Nd, and corners with 3 Nd.", "The strongest bonds, judged by their lengths, form layers and separate H₂O groups, and the shortest contact between those is H–O at 1.65 Å. Between atoms other than H it is O–O at 2.64 Å.", "The formation energy is relative to double hcp Nd, H₂ molecules, trigonal Se and O₂ molecules.", "Another structure of this formula, in space group P2_1/c, lies 1 meV per atom below the crystal, which counts as a tie, and has nearly the same volume.", "No moments survive from a start with parallel spins.", "The band gap is indirect, from the zone-boundary point k = (0, 0, 0.5) to a point near k = (0, 0.44, 0). The least direct gap lies at a point near k = (0, 0.28, 0.08). Here k is in the reciprocal axes of the conventional cell."]}, "run_times": {"relaxation_and_ground_state": ["The learned potential PET-OMat, first guess at the structure, which DFT may not use (64 atoms): 22 s on 4 vCPUs (AMD EPYC).", "Our DFT code, r²SCAN+rVV10 single point, 2 runs (64 atoms, 18 k-points, spin-polarised): 28 to 32 s each on 16 vCPUs (AMD EPYC).", "Our DFT code, r²SCAN+rVV10 relaxation, 3 runs (64 atoms): from 30 s (8 k-points, 10 steps) to 70 s (18 k-points, 12 steps) on 16 vCPUs (AMD EPYC), summing to 2.2 min.", "Our DFT code, r²SCAN+rVV10 single point with band energies, 3 runs (64 atoms, 18 k-points): from 24 s (bands at 14 k-points) to 51 s (bands at 37 k-points) on 16 vCPUs (AMD EPYC), summing to 1.9 min.", "Together these used 84 vCPU-minutes."]}}